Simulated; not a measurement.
{"formula": "W2MoTe4Se2", "space_group": "P-6m2", "property": "refractive index and optical absorption", "method": {"name": "r²SCAN+rVV10 by independent particles, moved to HSE06's gap, without excitons, local fields, phonons or spin–orbit coupling", "program": "dft", "known_error": "In our test on PbTe, whose gap spin–orbit coupling nearly closes, this method falsely made it a solar cell of 28% efficiency."}, "notes": ["Local fields would lower the index and the absorption most for light polarised perpendicular to its layers. In our tests on four layered semiconductors, that index less the one within the layers was 0.2 to 0.6 too high, so a large birefringence may be half the real one, and a small one many times too small or of the wrong sign. If p, d or f levels of W and Te form a band edge, spin–orbit coupling mixes them, which can brighten a weak or forbidden transition, though not one that parity forbids, and can shrink the spread between polarisations.", "The remaining notes are on the crystal's structure and ground state.", "With spin–orbit coupling a gap in r²SCAN+rVV10 is usually too narrow, so it needn't be nearer the real one than the gap without."], "caution": "Some of these results are doubtful; see the notes after them.", "structure": {"cell": {"a": 3.457, "c": 21.459}, "sites": [["W", "2g", 0, 0, 0.3161], ["Mo", "1c", "1/3", "2/3", 0], ["Te", "2h", "1/3", "2/3", 0.2307], ["Te", "2h", "1/3", "2/3", 0.4015], ["Se", "2g", 0, 0, 0.075]], "relaxed_in": "r²SCAN+rVV10", "starting_structure": "a calculated one from the Alexandria database"}, "values": {"refractive_index_at_long_wavelengths": 3.74, "electronic_permittivity": 14.0, "refractive_index_at_589_nm": 4.33, "refractive_index_at_589_nm_by_polarisation": {"across c": 4.64, "along c": 3.69}, "birefringence_at_long_wavelengths": 0.832, "birefringence_at_589_nm": 0.956, "abbe_number": null, "onset_of_direct_absorption_at_1_per_μm_eV": 1.37, "onset_above_band_gap_eV": 0.91, "onset_of_direct_absorption_at_10_per_μm_eV": 1.68, "direct_absorption_at_589_nm_per_μm": 21, "efficiency_of_an_ideal_solar_cell_0.5_μm_thick_by_direct_absorption_percent": 6.3}, "ground_state": {"method": "r²SCAN+rVV10", "program": "dft", "energy_above_hull_meV_per_atom": 76, "magnetic_order": "none"}, "notes_on_the_results": {"notes": ["Spin–orbit coupling takes much of HSE06's gap, so this spectrum, which lacks it, may be far from the real one.", "Every transition is moved up by 0.21 eV, which makes the least direct gap 0.46 eV, as in HSE06. That is also its band gap.", "The transition across r²SCAN+rVV10's least direct gap, at H, is forbidden or nearly so: its Kane energy 2|p|²/m is under 0.01 eV. The first transition at that point whose mean Kane energy is 1 eV or more lies 0.93 eV higher.", "Direct absorption that is under 1 per μm, but can still matter in a thick piece, begins at the least direct gap of 0.46 eV.", "Some polarisation reaches 1 per μm at 1.36 eV, and at 1.79 eV all of them do, a spread of 0.42 eV. By axis, it is first reached at 1.36 eV across c and 1.79 eV along c.", "Up to 7 eV, the mean ε₂, smoothed by 0.1 eV, has peaks of 18 at 2.5 eV, 18 at 4.7 eV and 13 at 5.5 eV.", "Light of 589 nm lies above the direct gap, so the index there is the real part of a complex one, which we haven't tested and which can change fast with the wavelength. The mean index doesn't rise from 656 nm to 486, where it is 4.58 and 4.02, so it has no Abbe number.", "Sunlight (AM1.5G) offers 66.8 mA/cm² above the band gap of 0.46 eV, of which a film 500 nm thick on a mirror, with no reflection at its front, absorbs 35.9. With only the radiative loss of a perfect absorber with that gap, a film's efficiency would be 6.3%.", "Spin–orbit coupling, which is left out, narrows the least direct gap by 0.35 eV, and may move the onsets by as much. A solar cell's efficiency could be far from this one.", "Spin–orbit coupling may invert these bands, which would make this spectrum's edge false.", "The onsets share the error of HSE06's gap. In our tests on 27 semiconductors to which it gave under 1 eV, HSE06 missed the measured gap by 0.2 eV on average.", "The remaining notes are on the crystal's structure and ground state.", "Another structure of this formula, one from the Materials Project in space group P3m1, lies 24 meV per atom below the crystal.", "In r²SCAN+rVV10, a gap as narrow as this crystal's is often half the real one, or less."]}, "run_times": {"this_property": ["HSE06 single point with band energies, 2 runs (9 atoms, 128 k-points): 60 s (bands at 2 k-points) and 60 s (bands at 3 k-points) on 16 vCPUs (AMD EPYC).", "HSE06 single point (9 atoms, 128 k-points): 42 s on 16 vCPUs (AMD EPYC).", "r²SCAN+rVV10 single point with independent-particle optics, 2 runs (9 atoms, 200 k-points): 29 s (1 k-point for the optics, 27 empty bands) and 7.5 min (57 empty bands, k·p interpolation between the k-points) on 4 vCPUs (AMD EPYC).", "Together these used 75 vCPU-minutes."]}}